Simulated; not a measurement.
{"material": "amorphous SiO₂/largely crystalline HfO₂ with an oxide layer of 75% Lu and 25% Ge", "family": "dipole layers between amorphous silica and largely crystalline hafnia", "design": {"dopant": "Ge", "codopant": "Lu", "share": 75}, "added_cations_1e14_per_cm2": {"Ge": 1.81, "Lu": 5.44}, "method": "Learned potentials made this structure. NEP89 quenched the two films, and PET-MAD relaxed them, and then, with every mass set to 25 u, melted the middle of the stack at 5000 K, held it at 3200 K for 4.5 ps, cooled it to 1400 K in 9 ps and then to 100 K, and relaxed it. r²SCAN at 500 eV (PAW, Γ point, dipole correction) then relaxed it for up to 12 steps, towards 0.12 eV/Å. Atoms tagged 0 stayed where the potentials put them, and those tagged 2 moved as one body. The undoped stacks' and crystalline oxides' values were calculated beforehand in the DFT code, with the same PAW files. A threshold shift is the vacuum step of a blank, which is the same stack with a layer of HfO₂, less this stack's.", "check_against_measurements": "This method missed its check: for six elements, differences between mean shifts were 0.32 V off, where 0.25 was allowed and predicting no change gives 0.44. That supports a large change's direction, and not its size. The other quantities are unchecked. No measured shift was compared for Ge. No measured shift was compared for Lu.", "limits": "There is no silicon channel, gate metal or fixed charge, and the layer was put at the interface by hand. The potentials have no explicit long-range electrostatics. PET-MAD's energies favour large dipoles more than r²SCAN's do, so it probably exaggerates differences between layers. The slab's free faces can set its gap. The melt's height is fixed by an assumed volume for each oxide, which the added thickness mostly repeats.", "note": "This is one small glass. Its step scatters from glass to glass by 0.6 to 1.2 V, depending on the layer, so only the mean of many is a prediction. A state's shares are as the DFT code divides it among the atoms, and another division would give other shares.", "zero_of_the_shifts": "The blank only adds HfO₂ to HfO₂, which should shift nothing, yet its vacuum step lies 0.26 ± 0.05 V from that of the stack with no layer, for an unknown cause. So the zero of these shifts is unsure by about that much, and those from the blank were mostly more negative than the measured ones. This layer's mean shift is negative from the blank and positive from the stack with no layer, so the calculation doesn't show which way it moves a threshold.", "threshold_shift_of_all_cells_V": {"mean": -0.256, "standard_error": 0.082, "cells": 127, "mean_from_the_stack_with_no_layer": 0.015}, "r2SCAN": {"vacuum_step_hafnia_less_silica_eV": -2.013, "slab_gap_eV": 3.528, "highest_filled_state_shares": {"O": 0.9, "Si": 0.03, "Hf": 0.0, "Lu": 0.07, "Ge": 0.0}, "lowest_empty_state_shares": {"O": 0.44, "Si": 0.0, "Hf": 0.45, "Lu": 0.0, "Ge": 0.1}, "threshold_shift_V": 1.015, "largest_force_left_eV_per_angstrom": 1.402, "dopants": {"Ge": {"effective_coordination_number": 4.32, "oxygen_bond_angstrom": 1.825, "share_of_its_oxygens_on_Si": 0.11, "share_of_its_oxygens_on_Hf": 0.78}, "Lu": {"effective_coordination_number": 5.33, "oxygen_bond_angstrom": 2.244, "share_of_its_oxygens_on_Si": 0.67, "share_of_its_oxygens_on_Hf": 0.46}}, "Si_O_Si_bridges": 40, "oxygens_on_one_Si": 17, "O_O_bonds": 0}, "structure_from_the_learned_potentials": {"cell_angstrom": [10.5, 10.5, 29.0], "elements": "O O Si Si Si Si O Si O O O Si O O O O O O O O Si Si Si Si O O O O O O O Si O O O O O O Si O Si O O O Si Si Si Si O O Si Si Si O O O Si O O O O O O Si Si Si O O O O O O Hf O O O Hf O Hf O O Hf Hf O Hf O O O O Hf O Hf Hf O O O O O O O O O O O O O O O O Hf O O Hf Hf O Hf O O O O Hf Hf Hf O Hf Hf Hf Hf O O O O O O Hf O O O O Hf Hf O O Hf Lu O Ge Ge Lu Lu O Lu O O O O O O O O O Lu O Lu O", "tags": "010000111110011101010010010000100010011011011011111011111011000100110000112111222221222122211122112221212111111212222112121212211211222112112121111111111111111111111", "positions_angstrom": [[1.488, 1.186, 6.994], [3.756, 1.453, 10.045], [5.208, 3.607, 6.338], [2.001, 6.512, 8.558], [0.108, 1.765, 7.688], [2.524, 10.424, 6.768], [8.585, 2.684, 11.44], [9.395, 2.121, 12.747], [4.152, 10.468, 12.278], [1.354, 5.489, 15.373], [6.439, 5.99, 12.122], [10.142, 4.735, 7.988], [2.964, 9.984, 8.286], [7.917, 7.428, 10.274], [4.879, 9.579, 10.098], [3.52, 8.392, 17.912], [0.076, 7.246, 5.194], [5.755, 4.922, 16.08], [6.92, 10.474, 6.206], [1.858, 7.951, 12.67], [5.449, 0.636, 6.54], [6.545, 5.991, 6.479], [4.952, 6.3, 11.529], [3.738, 6.014, 6.202], [5.057, 3.62, 7.954], [6.771, 3.92, 9.946], [7.717, 6.801, 5.723], [5.443, 2.107, 5.861], [2.614, 6.814, 5.37], [1.752, 9.341, 5.836], [2.137, 6.845, 10.177], [5.653, 4.68, 9.017], [9.348, 0.839, 7.179], [1.266, 7.563, 7.562], [7.152, 9.736, 11.02], [9.539, 5.99, 7.167], [3.376, 6.123, 7.787], [4.94, 7.891, 11.747], [8.289, 3.983, 10.504], [9.103, 8.836, 6.309], [5.473, 9.424, 11.645], [0.1, 1.43, 9.311], [10.342, 3.314, 7.208], [10.146, 0.789, 12.032], [5.291, 3.426, 15.567], [9.23, 7.217, 6.123], [3.955, 1.628, 11.658], [0.466, 10.172, 15.438], [4.792, 5.541, 10.084], [9.193, 4.226, 9.189], [0.155, 0.298, 10.492], [4.172, 0.146, 9.165], [2.115, 6.578, 11.851], [10.352, 3.115, 13.507], [8.726, 5.214, 11.47], [1.064, 5.538, 12.569], [7.913, 6.573, 11.699], [7.96, 9.428, 8.403], [1.584, 10.221, 10.782], [9.58, 9.538, 10.385], [6.523, 4.466, 5.912], [3.907, 4.44, 5.774], [3.986, 0.092, 6.02], [8.104, 9.007, 9.923], [1.427, 7.761, 5.946], [8.323, 10.082, 6.977], [6.319, 9.627, 13.142], [5.348, 2.174, 12.174], [5.176, 6.732, 6.012], [1.083, 5.178, 8.598], [6.45, 5.825, 8.13], [5.37, 0.556, 8.159], [5.098, 4.269, 18.433], [6.616, 2.695, 15.004], [7.444, 4.32, 21.984], [4.126, 0.046, 15.21], [9.232, 9.957, 18.311], [9.193, 5.835, 20.093], [7.445, 8.101, 23.363], [0.449, 6.854, 21.781], [3.944, 4.325, 21.993], [5.695, 5.436, 22.267], [3.943, 8.104, 23.368], [8.69, 7.484, 12.796], [5.695, 0.192, 22.275], [0.444, 4.324, 21.993], [9.194, 1.555, 23.755], [7.377, 5.589, 18.028], [2.193, 1.56, 23.763], [3.944, 2.856, 23.387], [5.695, 1.557, 23.753], [0.543, 6.91, 19.692], [7.168, 6.982, 19.65], [7.766, 0.948, 18.097], [2.195, 9.252, 23.8], [2.194, 4.004, 23.806], [6.226, 7.617, 16.382], [5.558, 8.068, 19.538], [9.191, 4.0, 23.805], [0.447, 9.578, 21.983], [3.937, 1.606, 21.8], [5.916, 0.478, 20.157], [2.193, 6.809, 23.746], [0.464, 0.658, 18.376], [7.443, 1.602, 21.798], [8.882, 2.88, 19.746], [8.613, 6.126, 15.41], [5.514, 5.556, 20.034], [3.641, 0.562, 17.935], [8.043, 1.567, 16.023], [6.123, 2.811, 19.454], [3.932, 6.854, 21.782], [4.182, 1.542, 19.685], [0.446, 8.102, 23.368], [5.696, 9.248, 23.795], [2.194, 0.198, 22.281], [7.444, 9.575, 21.977], [8.167, 8.389, 18.757], [1.919, 3.049, 16.162], [3.943, 9.579, 21.983], [2.91, 1.29, 16.123], [0.444, 2.855, 23.387], [1.804, 4.768, 17.188], [9.196, 6.805, 23.735], [0.278, 1.962, 19.762], [9.194, 5.436, 22.267], [2.194, 5.442, 22.272], [3.795, 7.078, 19.503], [0.652, 3.528, 18.622], [5.698, 4.002, 23.806], [6.688, 0.146, 15.839], [4.787, 2.776, 16.979], [5.693, 6.808, 23.733], [0.446, 1.607, 21.8], [7.444, 2.853, 23.383], [2.112, 5.739, 20.111], [9.085, 0.423, 20.169], [9.193, 9.245, 23.793], [8.696, 3.274, 16.893], [9.238, 4.415, 18.368], [9.196, 0.192, 22.276], [0.208, 5.855, 17.922], [7.443, 6.848, 21.779], [2.062, 9.656, 18.585], [5.222, 9.355, 16.825], [2.6, 2.07, 12.419], [7.431, 1.616, 19.802], [7.122, 6.162, 16.253], [8.46, 9.64, 12.938], [1.844, 3.716, 13.813], [8.456, 1.236, 13.816], [2.052, 10.075, 12.775], [2.278, 0.647, 20.15], [3.566, 5.838, 12.259], [4.048, 2.992, 14.619], [3.565, 3.314, 19.249], [1.683, 9.935, 16.51], [9.582, 0.096, 16.254], [10.452, 9.022, 14.393], [3.584, 5.598, 17.893], [0.272, 8.592, 18.528], [5.628, 0.973, 13.96], [2.201, 8.258, 20.069], [10.422, 6.689, 14.188], [1.328, 0.784, 14.583]]}, "structure_after_r2SCAN": {"cell_angstrom": [10.5, 10.5, 29.0], "elements": "O O Si Si Si Si O Si O O O Si O O O O O O O O Si Si Si Si O O O O O O O Si O O O O O O Si O Si O O O Si Si Si Si O O Si Si Si O O O Si O O O O O O Si Si Si O O O O O O Hf O O O Hf O Hf O O Hf Hf O Hf O O O O Hf O Hf Hf O O O O O O O O O O O O O O O O Hf O O Hf Hf O Hf O O O O Hf Hf Hf O Hf Hf Hf Hf O O O O O O Hf O O O O Hf Hf O O Hf Lu O Ge Ge Lu Lu O Lu O O O O O O O O O Lu O Lu O", "tags": "010000111110011101010010010000100010011011011011111011111011000100110000112111222221222122211122112221212111111212222112121212211211222112112121111111111111111111111", "positions_angstrom": [[1.488, 1.186, 6.994], [3.682, 1.499, 9.93], [5.208, 3.607, 6.338], [2.001, 6.512, 8.558], [0.108, 1.765, 7.688], [2.524, 10.424, 6.768], [8.558, 2.639, 11.29], [9.397, 2.156, 12.591], [4.177, 10.633, 12.11], [1.404, 5.694, 15.101], [6.394, 6.065, 12.118], [10.142, 4.735, 7.988], [2.964, 9.984, 8.286], [7.97, 7.366, 10.222], [4.892, 9.573, 10.065], [3.287, 8.876, 17.49], [0.076, 7.246, 5.194], [5.664, 5.37, 15.319], [6.92, 10.474, 6.206], [1.812, 8.025, 12.67], [5.449, 0.636, 6.54], [6.545, 5.991, 6.479], [4.91, 6.355, 11.514], [3.738, 6.014, 6.202], [5.057, 3.62, 7.954], [6.752, 3.923, 9.934], [7.717, 6.801, 5.723], [5.443, 2.107, 5.861], [2.614, 6.814, 5.37], [1.752, 9.341, 5.836], [2.151, 6.949, 10.134], [5.653, 4.68, 9.017], [9.348, 0.839, 7.179], [1.266, 7.563, 7.562], [7.159, 9.647, 10.979], [9.539, 5.99, 7.167], [3.376, 6.123, 7.787], [4.864, 7.953, 11.777], [8.266, 3.992, 10.469], [9.103, 8.836, 6.309], [5.464, 9.471, 11.606], [0.131, 1.406, 9.298], [10.342, 3.314, 7.208], [10.13, 0.811, 11.933], [5.549, 3.716, 15.256], [9.23, 7.217, 6.123], [3.888, 1.762, 11.514], [0.206, 10.38, 15.208], [4.783, 5.565, 10.084], [9.175, 4.274, 9.178], [0.19, 0.263, 10.463], [4.172, 0.146, 9.165], [2.086, 6.701, 11.776], [10.324, 3.246, 13.251], [8.664, 5.181, 11.497], [0.951, 5.696, 12.364], [7.888, 6.564, 11.672], [7.96, 9.428, 8.403], [1.624, 10.213, 10.799], [9.618, 9.494, 10.364], [6.523, 4.466, 5.912], [3.907, 4.44, 5.774], [3.986, 0.092, 6.02], [8.144, 8.949, 9.892], [1.427, 7.761, 5.946], [8.323, 10.082, 6.977], [6.262, 9.788, 13.074], [5.211, 2.453, 12.006], [5.176, 6.732, 6.012], [1.083, 5.178, 8.598], [6.45, 5.825, 8.13], [5.37, 0.556, 8.159], [5.166, 4.885, 17.988], [6.751, 3.078, 14.387], [7.321, 4.925, 21.482], [3.821, 0.104, 14.785], [9.054, 10.469, 17.996], [9.064, 6.433, 19.528], [7.322, 8.706, 22.861], [0.326, 7.459, 21.28], [3.822, 4.931, 21.492], [5.572, 6.042, 21.766], [3.82, 8.709, 22.867], [8.617, 7.504, 12.773], [5.572, 0.798, 21.774], [0.322, 4.93, 21.492], [9.071, 2.16, 23.254], [7.082, 5.978, 17.593], [2.071, 2.165, 23.261], [3.821, 3.461, 22.885], [5.572, 2.162, 23.252], [0.448, 7.387, 19.199], [7.083, 7.485, 19.14], [7.654, 1.509, 17.8], [2.072, 9.857, 23.298], [2.072, 4.61, 23.305], [6.244, 8.035, 15.665], [5.483, 8.602, 18.668], [9.068, 4.605, 23.303], [0.324, 10.184, 21.482], [3.814, 2.212, 21.298], [5.731, 1.094, 19.641], [2.07, 7.415, 23.245], [0.35, 1.212, 17.857], [7.32, 2.207, 21.296], [8.646, 3.529, 19.174], [8.723, 6.248, 15.541], [5.409, 6.194, 19.605], [3.516, 1.058, 17.454], [7.892, 1.963, 15.709], [5.78, 3.518, 19.403], [3.81, 7.46, 21.281], [4.001, 2.145, 19.15], [0.324, 8.707, 22.866], [5.574, 9.853, 23.293], [2.072, 0.803, 21.779], [7.322, 10.18, 21.475], [7.987, 8.855, 18.138], [1.884, 3.333, 15.839], [3.82, 10.184, 21.482], [2.693, 1.499, 15.642], [0.321, 3.46, 22.886], [1.904, 5.04, 16.956], [9.073, 7.41, 23.234], [0.046, 2.496, 19.253], [9.072, 6.041, 21.766], [2.071, 6.047, 21.77], [3.692, 7.612, 19.021], [0.472, 4.08, 18.169], [5.575, 4.607, 23.304], [6.371, 0.653, 15.678], [5.811, 3.308, 16.85], [5.57, 7.413, 23.232], [0.323, 2.212, 21.299], [7.322, 3.458, 22.882], [2.057, 6.228, 19.626], [9.097, 0.977, 19.752], [9.07, 9.85, 23.291], [8.776, 3.626, 16.37], [9.169, 5.038, 17.611], [9.073, 0.797, 21.775], [0.306, 6.375, 17.427], [7.32, 7.454, 21.278], [1.889, 10.164, 18.225], [5.132, 9.591, 16.546], [2.582, 2.157, 12.399], [7.167, 2.368, 19.347], [6.997, 6.517, 15.75], [8.393, 9.715, 12.858], [1.726, 3.978, 13.588], [8.461, 1.32, 13.668], [2.147, 10.162, 12.801], [2.143, 1.252, 19.67], [3.488, 5.895, 12.226], [4.157, 2.932, 14.795], [3.369, 3.796, 18.273], [1.43, 10.099, 16.22], [9.317, 0.341, 15.966], [10.258, 9.154, 14.24], [3.666, 6.176, 17.439], [0.074, 9.163, 18.341], [5.478, 1.188, 13.766], [2.111, 8.768, 19.668], [10.486, 6.914, 14.011], [1.051, 0.966, 14.323]]}, "run_times": ["melt and quench of 2 cells with the learned potential PET-MAD, 64 runs (165 atoms): 2,014 to 6,081 s each on 4 vCPUs (AMD EPYC, Intel Xeon).", "r²SCAN relaxation, 128 runs (165 atoms): 111 to 1,196 s each on 16 vCPUs (AMD EPYC, Intel Xeon).", "HSE06 single point, 4 runs (165 atoms): 721 to 975 s each on 16 vCPUs (AMD EPYC, Intel Xeon)."]}